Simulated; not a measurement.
{"formula": "YPt2Si", "space_group": "Cmcm", "property": "plasma frequency and Fermi velocity", "method": {"name": "r²SCAN", "program": "The DFT code and BoltzTraP2 26.3.1", "known_error": "In our tests on 28 metals, its plasma frequencies missed the measured ones by 13% in the median and were mostly too high, most of all in the magnets Fe and FeSn, at 1.7 and 2.6 times the measured."}, "notes": ["BoltzTraP2 interpolated the bands from 264 irreducible k-points. The sums over the Fermi surface are at 300 K, without spin–orbit coupling. The plasma frequency is Drude's, unscreened. All electrons are taken to have one mean free path λ, which isn't calculated. Correlations that make electrons heavier are left out."], "caution": "The crystal's structure or ground state is in some doubt; see the notes after the results.", "values": {"plasma_frequency_eV": 3.71, "rms_fermi_velocity_1e5_m_per_s": 5.65, "resistivity_times_mean_free_path_1e-16_ohm_m2": 21.8, "lowest_plasma_frequency_eV": 2.97, "highest_plasma_frequency_eV": 4.79, "resistivity_times_mean_free_path_along_best_axis_1e-16_ohm_m2": 13.5, "resistivity_times_mean_free_path_along_worst_axis_1e-16_ohm_m2": 31.4}, "structure": {"cell": {"a": 3.879, "b": 10.139, "c": 7.048}, "sites": [["Y", "4c", 0, 0.053, 0.25], ["Pt", "8f", 0, 0.3549, 0.0501], ["Si", "4c", 0, 0.7702, 0.25]], "relaxed_in": "r²SCAN", "starting_structure": "a calculated one from the Alexandria database"}, "ground_state": {"method": "r²SCAN", "program": "dft", "energy_above_hull_meV_per_atom": 18, "magnetic_order": "none"}, "notes_on_the_results": {"notes": ["The plasma frequency is 4.79 eV along a, 3.07 along c and 2.97 along b, with a root mean square of 3.71. On their own k-mesh, these sums have 0.28 states per eV and atom at the Fermi level.", "The resistivity times λ is 13.5 × 10⁻¹⁶ Ω m² along a, 31.2 along b and 31.4 along c, with a harmonic mean of 21.8.", "The remaining notes are on the crystal's structure and ground state.", "The crystal lies 18 meV per atom above another structure of this formula, one from the Materials Project in space group Pnma."]}, "run_times": {"this_property": ["r²SCAN single point with band energies (8 atoms, 320 k-points, bands at 102 k-points): 17 s on 4 vCPUs (AMD EPYC).", "r²SCAN single point with band energies, 2 runs (8 atoms, 320 k-points): 8 s (bands at 264 k-points) and 12 s (bands at 320 k-points) on 16 vCPUs (AMD EPYC).", "BoltzTraP2, band interpolation and Boltzmann transport, 2 runs (8 atoms, 5 bands): 4 s (102 irreducible k-points) and 5 s (264 irreducible k-points) on 4 vCPUs (AMD EPYC).", "Together these used 7.1 vCPU-minutes."]}}